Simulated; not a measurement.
{"formula": "SrCaLa2S4", "space_group": "P2/m", "property": "electric field gradients and quadrupole couplings", "method": {"name": "r²SCAN+rVV10", "program": "dft", "known_error": "In our tests on 74 crystals, 83 quadrupole couplings of various elements lay typically 10% from the measured ones, and within 25% four times in five, though small ones can be far off."}, "notes": ["The gradients are for atoms at rest. Vzz is the tensor's principal value of largest size. A coupling is the size of eQVzz/h, for the isotope's tabulated quadrupole moment Q (Stone, IAEA, INDC(NDS)-0833, 2021). A site's number counts its element's sites in the structure's order."], "caution": "Some of these results are doubtful; see the notes after them.", "structure": {"cell": {"a": 7.134, "b": 4.114, "c": 7.228, "beta": 109.2}, "sites": [["Sr", "1a", 0, 0, 0], ["Ca", "1e", 0.5, 0.5, 0], ["La", "1f", 0, 0.5, 0.5], ["La", "1g", 0.5, 0, 0.5], ["S", "2m", 0.2589, 0, 0.7571], ["S", "2n", 0.2556, 0.5, 0.2479]], "relaxed_in": "r²SCAN+rVV10", "starting_structure": "a calculated one from the Alexandria database"}, "values": {"sites": {"Sr": {"Vzz_1e21_V_per_m2": -0.47, "asymmetry": 0.58, "isotope": "87Sr", "quadrupole_coupling_size_MHz": 3.45, "highest_NQR_line_MHz": 0.559}, "Ca": {"Vzz_1e21_V_per_m2": 0.17, "asymmetry": 0.3, "isotope": "43Ca", "quadrupole_coupling_size_MHz": 0.167, "highest_NQR_line_MHz": 0.036}, "La1": {"Vzz_1e21_V_per_m2": -0.82, "asymmetry": 0.89, "Vzz_axis": "at 44° to its shortest bond (to S)", "isotope": "139La", "quadrupole_coupling_size_MHz": 4.09, "highest_NQR_line_MHz": 0.802}, "La2": {"Vzz_1e21_V_per_m2": -1.68, "asymmetry": 0.71, "Vzz_axis": "at 47° to its shortest bond (to S)", "isotope": "139La", "quadrupole_coupling_size_MHz": 8.36, "highest_NQR_line_MHz": 1.7}, "S1": {"Vzz_1e21_V_per_m2": -1.16, "asymmetry": 0.14, "isotope": "33S", "quadrupole_coupling_size_MHz": 1.94, "highest_NQR_line_MHz": 0.973}, "S2": {"Vzz_1e21_V_per_m2": 1.2, "asymmetry": 0.18, "isotope": "33S", "quadrupole_coupling_size_MHz": 2.01, "highest_NQR_line_MHz": 1.01}}}, "ground_state": {"method": "r²SCAN+rVV10", "program": "dft", "energy_above_hull_meV_per_atom": 63, "magnetic_order": "none"}, "notes_on_the_results": {"notes": ["At Sr, Ca, S1 and S2, a coarser mesh of k-points may change the gradient by up to a quarter, or by 0.04 × 10²¹ V/m² where it is small.", "Where the asymmetry is near 1, Vzz's sign and axis say little."]}, "run_times": {"this_property": ["r²SCAN+rVV10 single point with electric field gradients, 2 runs (8 atoms): 17 s (972 k-points) and 38 s (1,920 k-points) on 16 vCPUs."]}}